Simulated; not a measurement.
{"formula": "Rb2CdSiTe4", "space_group": "I-42m", "property": "refractive index and optical absorption", "method": {"name": "r²SCAN+rVV10 by independent particles, moved to HSE06's gap, without excitons, local fields, phonons or spin–orbit coupling", "program": "dft", "known_error": "In our tests on 54 crystals with direct gaps over 1.2 eV, it missed the refractive index measured below the gap by 3% on average, while Abbe numbers were about a quarter too high, and absorption near the edge was often only half the measured."}, "notes": ["If p, d or f levels of Te form a band edge, spin–orbit coupling mixes them, which can brighten a weak or forbidden transition, though not one that parity forbids, and can shrink the spread between polarisations.", "The onsets share the error of HSE06's gap. In our tests on 150 semiconductors to which it gave 1 to 4 eV, HSE06 missed the measured gap by 0.3 eV on average, and was up to about 1 eV too narrow in ionic ones.", "Coordinates of k are in the reciprocal axes of the conventional cell.", "The remaining notes are on the crystal's structure and ground state.", "The gap in r²SCAN+rVV10 is typically 20 to 30% too narrow, by our tests.", "With spin–orbit coupling a gap in r²SCAN+rVV10 is usually too narrow, so it needn't be nearer the real one than the gap without."], "caution": "Some of these results are doubtful; see the notes after them.", "structure": {"cell": {"a": 8.746, "c": 7.229}, "sites": [["Rb", "4c", 0, 0.5, 0], ["Cd", "2a", 0, 0, 0], ["Si", "2b", 0, 0, 0.5], ["Te", "8i", 0.162, 0.162, 0.2824]], "relaxed_in": "r²SCAN+rVV10", "starting_structure": "a calculated one, made by putting other elements into a structure from the Materials Project or the Crystallography Open Database and relaxing it with the learned potential PET-OMat"}, "values": {"refractive_index_at_long_wavelengths": 2.47, "electronic_permittivity": 6.1, "refractive_index_at_589_nm": 2.71, "refractive_index_at_589_nm_by_polarisation": {"across c": 2.61, "along c": 2.92}, "birefringence_at_long_wavelengths": 0.246, "birefringence_at_589_nm": 0.308, "abbe_number": null, "onset_of_direct_absorption_at_1_per_μm_eV": 2.53, "onset_above_band_gap_eV": 0.66, "onset_of_direct_absorption_at_10_per_μm_eV": 2.96, "direct_absorption_at_589_nm_per_μm": 0.007, "efficiency_of_an_ideal_solar_cell_0.5_μm_thick_by_direct_absorption_percent": 10.7}, "ground_state": {"method": "r²SCAN+rVV10", "program": "dft", "energy_above_hull_meV_per_atom": 0, "magnetic_order": "none"}, "notes_on_the_results": {"notes": ["Every transition is moved up by 0.47 eV, which makes the least direct gap 2.02 eV, as in HSE06. The band gap in HSE06 is 1.87 eV, and without phonons nothing is absorbed between the two.", "The transition across r²SCAN+rVV10's least direct gap, at the zone-boundary point k = (1, 0, 0), is forbidden or nearly so: its Kane energy 2|p|²/m is under 0.01 eV. The first transition at that point whose mean Kane energy is 1 eV or more lies 2.32 eV higher.", "Direct absorption that is under 1 per μm, but can still matter in a thick piece, begins at the least direct gap of 2.02 eV.", "Some polarisation reaches 1 per μm at 2.45 eV, and at 2.65 eV all of them do, a spread of 0.20 eV. By axis, it is first reached at 2.45 eV across c and 2.65 eV along c.", "Up to 9 eV, the mean ε₂, smoothed by 0.1 eV, has peaks of 8.1 at 4.4 eV and 12 at 5.3 eV.", "Light of 589 nm lies above the direct gap, so the index there is the real part of a complex one, which we haven't tested and which can change fast with the wavelength. The mean index rises by 0.2668 from 656 to 486 nm, for an Abbe number of 6.4, which doesn't count, since the crystal absorbs at or near those wavelengths.", "Sunlight (AM1.5G) offers 17.7 mA/cm² above the band gap of 1.87 eV, of which a film 500 nm thick on a mirror, with no reflection at its front, absorbs 7.5 by direct transitions. With only the radiative loss of a perfect absorber with that gap, a film's efficiency would be 10.7%.", "Spin–orbit coupling, which is left out, narrows the least direct gap by 0.07 eV, and may move the onsets by as much."]}, "run_times": {"this_property": ["HSE06 single point with band energies (8 atoms, 63 k-points, bands at 5 k-points): 26 s on 16 vCPUs (Intel Xeon).", "r²SCAN+rVV10 single point with independent-particle optics (8 atoms, 4×4×4 k-mesh, 101 bands, k·p interpolation between the k-points): 67 s on 4 vCPUs (Intel Xeon).", "r²SCAN+rVV10 single point with independent-particle optics (8 atoms, 4×4×4 k-mesh, 1 k-point for the optics, 17 empty bands): 30 s on 4 vCPUs (Intel Xeon).", "Together these used 13 vCPU-minutes."]}}